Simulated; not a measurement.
{"material": "amorphous B₆₂La₂₄Si₇Ti₇ oxide", "nominal_atomic_percent": {"B": 24.12, "La": 9.34, "O": 61.09, "Si": 2.72, "Ti": 2.72}, "how_its_cells_were_made": "The learned potential PET-MAD-S 1.6 cooled 6 melts of about 102 atoms (starting temperature 3100 to 3700 K) at 84 to 100 K/ps, with its pressure corrected to DFT's, to 45% of their starting temperature, and then to 300 K in a few ps. VASP, in r²SCAN+rVV10 without spin, then relaxed each glass's atoms and volume at 0 K. Springs kept the hot anions from pairing. So fast a quench leaves more disorder than a real glass has, and the composition may really crystallise or unmix.", "cell": "Number 5 of 6. One cell's values scatter about the glass's.", "atoms_in_the_cell": {"B": 25, "La": 9, "O": 63, "Si": 3, "Ti": 3}, "structure": {"method": "A learned potential's quench, last relaxed in r²SCAN+rVV10 by our DFT code.", "cubic_cell_side_angstrom": 10.814, "positions_angstrom": {"B": [[10.42, 2.58, 3.47], [10.04, 3.93, 4.82], [10.08, 6.2, 5.84], [10.57, 6.6, 9.84], [0.91, 10.0, 5.98], [6.95, 1.19, 0.57], [8.93, 7.22, 0.39], [6.14, 4.37, 1.9], [7.04, 7.98, 1.84], [0.22, 2.88, 8.57], [5.04, 5.55, 7.87], [8.69, 9.27, 3.06], [5.43, 10.15, 6.67], [5.46, 3.04, 10.69], [2.74, 7.58, 2.87], [8.34, 10.25, 5.23], [10.15, 4.25, 10.34], [0.49, 0.06, 8.41], [10.51, 8.39, 4.7], [3.07, 3.75, 0.12], [6.13, 0.45, 4.78], [2.58, 0.56, 9.62], [6.6, 3.73, 7.05], [6.55, 7.23, 7.15], [1.3, 9.9, 3.62]], "La": [[4.4, 10.16, 1.87], [2.25, 2.11, 6.61], [0.78, 9.2, 0.52], [0.91, 4.88, 1.82], [9.12, 8.43, 7.9], [7.12, 5.65, 4.44], [4.85, 6.61, 0.3], [1.86, 5.99, 7.81], [8.37, 1.19, 8.64]], "O": [[10.58, 2.69, 5.0], [10.04, 7.38, 1.14], [10.05, 7.04, 4.73], [4.14, 3.01, 10.45], [9.89, 4.08, 3.46], [7.38, 10.79, 4.42], [0.13, 1.55, 8.25], [3.4, 8.44, 3.72], [0.59, 7.58, 9.45], [4.02, 2.61, 5.3], [1.5, 10.53, 4.84], [2.69, 7.83, 1.53], [9.11, 10.04, 2.02], [6.0, 3.42, 2.85], [7.61, 7.52, 0.65], [0.11, 8.91, 5.95], [8.5, 10.35, 6.53], [1.15, 10.68, 7.1], [8.35, 1.32, 0.54], [3.04, 1.32, 8.64], [2.19, 6.4, 3.41], [0.25, 5.32, 9.99], [6.36, 5.66, 2.21], [2.29, 4.89, 5.69], [7.88, 8.2, 2.94], [6.62, 7.81, 8.41], [4.11, 5.94, 8.76], [1.46, 10.55, 9.4], [2.79, 7.73, 6.45], [6.32, 0.35, 1.33], [10.46, 6.56, 7.07], [7.44, 2.84, 7.58], [5.17, 10.03, 7.99], [9.2, 9.42, 4.38], [9.75, 4.2, 0.76], [0.05, 0.74, 0.88], [3.24, 4.1, 3.24], [5.69, 4.37, 7.95], [2.88, 0.43, 0.18], [0.53, 8.74, 3.58], [5.34, 9.07, 5.82], [9.16, 6.78, 9.89], [0.85, 2.56, 2.77], [3.4, 1.65, 2.37], [9.62, 4.89, 5.69], [1.18, 3.67, 8.06], [5.96, 4.17, 0.52], [3.04, 5.06, 0.42], [7.4, 9.98, 9.4], [7.58, 7.26, 6.3], [5.0, 8.83, 10.31], [9.47, 1.64, 3.03], [1.9, 3.04, 0.4], [4.48, 6.09, 4.56], [10.12, 10.22, 8.78], [5.25, 0.76, 3.82], [9.96, 3.3, 9.36], [6.6, 4.06, 5.74], [6.31, 2.0, 10.41], [5.8, 0.53, 6.13], [1.76, 10.41, 2.47], [5.74, 8.17, 1.98], [5.41, 6.49, 6.85]], "Si": [[6.01, 9.23, 9.14], [3.08, 5.26, 4.34], [9.44, 0.81, 1.65]], "Ti": [[1.82, 1.52, 1.53], [4.45, 2.57, 3.62], [4.12, 7.77, 5.4]]}}, "density": {"method": "The volume that VASP's r²SCAN+rVV10 gave after the learned potential's quench.", "known_error": "It was 4% from the measured density (root mean square) in 45 oxide glasses and dense films.", "g_per_cm3": 3.62}, "thermal_conductivity": {"method": "Calculated by the harmonic theory of Allen and Feldman, in r²SCAN+rVV10 without spin, by our plane-wave PAW DFT code. That relaxed the cell's atoms again at its volume, to 0.003 eV/Å, and found its force constants by perturbation theory, at 500 eV and Γ. They were interpolated to 4×4×4 wavevectors, with the long-ranged forces of the Born charges. A mode's diffusivity sums its couplings to the others by the heat flux, and we gave that sum's delta function a Gaussian's standard deviation of 1.5 meV, which is four spacings of the lower half of the modes. The modes have Bose–Einstein statistics, and the structure is frozen at every temperature. Anharmonicity, the long free paths of sound waves, any electrons' heat and a film's interfaces are left out.", "known_error": "It usually reads low, and it failed its check on films. For about 55 bulk oxide glasses at room temperature, it gave a median 0.8 of the measured value, and 0.65 to 1.1 for eight in ten. About a quarter of those were measured as diffusivities, which we multiplied by our own heat capacities. For 19 oxide and nitride films the median was 0.8 too, but that range was 0.5 to 1.6, and it predicted the changes between one laboratory's films no better than assuming none. In–Zn and In–Ga–Zn oxides read 0.45 to 0.75, and no oxide of Hf or Zr could be checked. Other temperatures are nearly unchecked, and the cold values can be much lower still, as Si₃N₄'s was at 100 K.", "at_300_k_w_per_m_k": 0.549, "along_x_y_and_z_at_300_k_w_per_m_k": [0.501, 0.624, 0.523], "by_temperature_w_per_m_k": {"100 K": 0.327, "150 K": 0.415, "200 K": 0.473, "250 K": 0.516, "300 K": 0.549, "400 K": 0.598, "500 K": 0.632, "600 K": 0.656}}, "dielectric_response": {"method": "Perturbation theory in r²SCAN+rVV10 by our DFT code, on a shifted 2×2×2 mesh, with the ions' part from the harmonic modes at Γ. One soft mode can dominate that part in a cell.", "known_error": "These weren't themselves checked against measurements. In 356 oxide cells both constants were a median 2% above those of a method in VASP, whose static constant erred by about 25% against measured oxides. That one was 1.6 to 1.8 times too high for five of nine films with much La or Zr, and only 0.4 to 0.6 of the four highest measured constants, those of Nb₂O₅, SrTa₂O₆, LaLuO₃ and a bismuth borate.", "electronic_dielectric_constant": 3.02, "static_dielectric_constant": 11.0, "mean_born_charges_e": {"B": 2.31, "La": 4.07, "O": -1.86, "Si": 3.27, "Ti": 4.24}}, "run_times": ["r²SCAN+rVV10 relaxation, perturbation theory with a field and Allen–Feldman sums in our DFT code (103 atoms): 515 s on 16 vCPUs (AMD EPYC)."]}